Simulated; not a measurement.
{"formula": "Sc4GaN2S", "space_group": "P-6m2", "property": "plasma frequency and Fermi velocity", "method": {"name": "r²SCAN", "program": "The DFT code and BoltzTraP2 26.3.1", "known_error": "In our tests on 28 metals, its plasma frequencies missed the measured ones by 13% in the median and were mostly too high, most of all in the magnets Fe and FeSn, at 1.7 and 2.6 times the measured."}, "notes": ["BoltzTraP2 interpolated the bands from 176 irreducible k-points. The sums over the Fermi surface are at 300 K, without spin–orbit coupling. The plasma frequency is Drude's, unscreened. All electrons are taken to have one mean free path λ, which isn't calculated. Correlations that make electrons heavier are left out."], "structure": {"cell": {"a": 3.301, "c": 12.795}, "sites": [["Sc", "2g", 0, 0, 0.3617], ["Sc", "2h", "1/3", "2/3", 0.1733], ["Ga", "1a", 0, 0, 0], ["N", "2i", "2/3", "1/3", 0.2701], ["S", "1d", "1/3", "2/3", 0.5]], "relaxed_in": "r²SCAN", "starting_structure": "a calculated one from the Open Quantum Materials Database"}, "values": {"plasma_frequency_eV": 3.43, "rms_fermi_velocity_1e5_m_per_s": 4.16, "resistivity_times_mean_free_path_1e-16_ohm_m2": 17.8, "lowest_plasma_frequency_eV": 1.1, "highest_plasma_frequency_eV": 4.12, "resistivity_times_mean_free_path_along_best_axis_1e-16_ohm_m2": 12.3, "resistivity_times_mean_free_path_along_worst_axis_1e-16_ohm_m2": 174}, "ground_state": {"method": "r²SCAN", "program": "dft", "energy_above_hull_meV_per_atom": 79, "magnetic_order": "none"}, "notes_on_the_results": {"notes": ["The plasma frequency is 4.12 eV in the ab plane and 1.10 along c, with a root mean square of 3.43. On their own k-mesh, these sums have 0.39 states per eV and atom at the Fermi level.", "The resistivity times λ is 12.3 × 10⁻¹⁶ Ω m² in the ab plane and 174 along c, with a harmonic mean of 17.8."]}, "run_times": {"this_property": ["r²SCAN single point with band energies, 2 runs (8 atoms, 432 k-points): 15 s (bands at 72 k-points) and 17 s (bands at 176 k-points) on 4 vCPUs (AMD EPYC).", "r²SCAN single point with band energies (8 atoms, 432 k-points, bands at 320 k-points): 18 s on 16 vCPUs (AMD EPYC).", "BoltzTraP2, band interpolation and Boltzmann transport, 2 runs (8 atoms, 3 bands): 4 s (72 irreducible k-points) and 4 s (176 irreducible k-points) on 4 vCPUs (AMD EPYC).", "Together these used 7.5 vCPU-minutes."]}}